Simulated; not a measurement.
{"formula": "EuZn2Ge2", "space_group": "P4/nmm", "property": "dilute substitutional solute", "of": {"solute": "Ga"}, "method": {"name": "r²SCAN supercell, relaxed in a fixed cell and corrected for its strain", "program": "dft", "known_error": "In pure non-magnetic metals, plain r²SCAN missed 22 measured heats of solution by 0.13 eV on average and up to 0.5, 32 changes of volume by 0.6 Å³ and up to 3.8, with transition metals' the worst, and 18 bindings with a vacancy by 0.07 eV and up to 0.2, and all three heats at saturation were 0.3 to 0.7 eV too high; no compound was checked; no magnet was checked in this functional."}, "notes": ["One atom of Ga took the place of one of Ge or Zn or Eu in an antiferromagnetic supercell of 100 atoms that repeats every 9.6 Å, and the atoms were relaxed in the fixed cell. Each of five unlike sites was calculated.", "An element's sites are numbered in the order in which the structure lists them.", "The remaining notes are on the crystal's structure and ground state.", "r²SCAN puts Eu's filled 4f levels too high, which narrows the gap of a compound of divalent Eu or closes it, and its volume can be 5% too small.", "r²SCAN can choose the wrong magnetic order in a metal."], "caution": "The crystal's structure or ground state is in some doubt; see the notes after the results.", "structure": {"origin_choice": 2, "cell": {"a": 4.313, "c": 10.484}, "sites": [["Eu", "2c", 0.25, 0.25, 0.2502], ["Zn", "2a", 0.75, 0.25, 0], ["Zn", "2c", 0.25, 0.25, 0.6328], ["Ge", "2b", 0.75, 0.25, 0.5], ["Ge", "2c", 0.25, 0.25, 0.8649]], "relaxed_in": "r²SCAN", "starting_structure": "a calculated one from the Materials Project"}, "values": {"replaces": "Ge", "site": ["Ge", "2b", 0.75, 0.25, 0.5], "heat_of_solution_from_its_element_eV": -0.3, "chemical_potential_of_the_replaced_atom_for_that_heat_from_its_element_eV": -0.06, "heat_of_solution_at_saturation_eV": -0.12, "change_of_volume_Å3_per_solute_atom": -2.2}, "ground_state": {"method": "r²SCAN", "program": "dft", "energy_above_hull_meV_per_atom": 0, "magnetic_order": "antiferromagnetic", "kind_of_order_is_decided_in_this_method": false}, "notes_on_the_results": {"notes": ["Its heat of solution on Ge1 is −0.30 eV, counted from α-Ga (space group Cmce), so dissolving it gives off heat. That is for the growth of the host that favours the solute most, with a chemical potential, counted from the element at 0 K, of −0.06 eV for Ge, in equilibrium with solid Eu₃Zn₄Ge₄ (structure by analogy) and solid Eu₃Zn₈Ge₄ (structure by analogy). The heat would be 0.05 eV on Zn2, 0.07 eV on Zn1, 0.09 eV on Ge2 and 1.42 eV on Eu, in the growth that favours each. So those differences needn't be site preferences. The Ga prefers the site of Ge1 to that of Zn2 by 0.42 eV where the host is grown poorest in Ge, the site of Ge1 to that of Zn2 by 0.29 eV where it is poorest in Zn, and the site of Ge1 to that of Zn2 by 0.41 eV where it is poorest in Eu. At saturation the heat on Ge1 is −0.12 eV, with chemical potentials, counted from the elements at 0 K, of −0.13 eV for Ga and −0.01 eV for Ge, in equilibrium with solid Eu₃Zn₈Ge₄ (structure by analogy) and solid EuZnGa₃ (structure by analogy). That heat depends on how stable solid Eu₃Zn₈Ge₄ and solid EuZnGa₃ really are, for which only a predicted structure was used. With little or no cost even then, it may dissolve far beyond the dilute limit, or form a compound that isn't listed.", "With the Ga on Ge1, relaxing moves the nearest atoms: 4 Zn by 0.02 Å inwards; 4 Ge by 0.05 Å inwards. The Ga stays on the site, and as nearest neighbours has 4 Zn at 2.55 Å and 4 Ge at 3.00 Å. By the cell's stress and the host's bulk modulus, each atom of Ga would shrink the crystal by 2.2 Å³, or 11% of a mean atom's volume. The Ga has next to no moment.", "On Zn2 the Ga would change the volume by +4.0 Å³, and has 5 Ge at 2.47 to 2.60 Å. On Zn1 it would change the volume by +3.3 Å³, and has 4 Ge at 2.58 Å and 4 Zn at 3.08 to 3.11 Å. On Ge2 it would change the volume by −1.1 Å³, and has 5 Zn at 2.40 to 2.54 Å. On Eu it would change the volume by −1.9 Å³, and has 8 Zn at 3.24 to 3.29 Å and 8 Ge at 3.26 to 3.49 Å.", "No site between the atoms was calculated. Each cell was relaxed again after the Ga had been pushed 0.3 Å off its place, so that no symmetry could hold it. That gained no more than 0.02 eV. A lower form may still have been missed. Zero-point motion and the entropy of vibrations are left out.", "The remaining notes are on the crystal's structure and ground state.", "The magnetic order is undecided, since the lowest states are too close to rank with confidence."]}, "run_times": {"this_property": ["Choice of a supercell: 1 s on 16 vCPUs (Intel Xeon).", "r²SCAN single point, 3 runs (20 atoms, 450 k-points, spin-polarised): 85 s to 4.4 min each on 16 vCPUs, summing to 8.3 min.", "r²SCAN single point, 5 runs (100 atoms, 90 k-points, spin-polarised): 26 to 33 min each on 32 vCPUs (Intel Xeon), summing to 2.5 h.", "r²SCAN relaxation in a fixed cell, 15 runs (100 atoms, 9 k-points, spin-polarised): from 3.4 min (4 steps) to 14 min (5 steps) on 16 vCPUs, summing to 1.7 h.", "Together these used 108 vCPU-hours.", "Its runs, timed or not, include those on the perfect crystal, but not any shared ones behind its elements' energies and its competing phases."]}}